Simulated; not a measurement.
{"formula": "Fe2RhPt", "space_group": "P4/mmm", "property": "magnetic ground state among collinear orders", "method": {"name": "r²SCAN", "program": "dft", "known_error": "On metals of V to Ni other than oxides and halides in our tests, it told rightly whether a magnet has a net moment or is an antiferromagnet in 82 of 96, made strong magnets' net moments 14% too large on average, and gave moments to 13 of 22 that have no magnetic order. Its competing phases and elements may have used any of our builds. Put on one zero, their energies agreed within 0.13 meV per atom in nine of ten, but about one magnetic run in fifty ended in another state."}, "notes": ["The moments are spins alone, and a site's is that within a sphere whose radius is about 0.4 of its atom's shortest bond.", "The values with spin–orbit coupling rest on a further run, with no atom moved and the spins started along c. All the others leave it out.", "r²SCAN puts the magnetic metals Cr, Fe and Co too low in energy beside many of their compounds, so one that has been made can seem unstable, most of all where that element is among its competing phases.", "Plain r²SCAN's moments in the antiferromagnetic metals that we tested were about right where the measured ones are large, but 1 to 2 μB too high where those are about 2 μB or less. Plain r²SCAN also gives moments, small or large, to many metals that have no magnetic order."], "caution": "Some of these results are doubtful; see the notes after them.", "structure": {"cell": {"a": 2.791, "c": 6.952}, "sites": [["Fe", "2g", 0, 0, 0.2411], ["Rh", "1c", 0.5, 0.5, 0], ["Pt", "1d", 0.5, 0.5, 0.5]], "relaxed_in": "r²SCAN", "starting_structure": "a calculated one from the Alexandria database"}, "values": {"magnetic_order": "antiferromagnetic", "kind_of_order_is_decided_in_this_method": true, "net_moment_μB_per_formula_unit": 0.0, "site_moments_μB": {"Fe": [3.33, -3.33]}, "with_spin_orbit": {"sizes_of_spin_moments_μB": {"Fe": 3.32}}, "without_it_on_the_same_k_points": {"sizes_of_spin_moments_μB": {"Fe": 3.33}}, "list_of_orders": [{"order": "the ground state's order (spins opposed in all of the Fe–Fe pairs at 2.83 Å, all at 3.31 Å and all at 3.57 Å)", "energy_meV_per_magnetic_atom": -42}, {"order": "spins opposed in half of the Fe–Fe pairs at 2.83 Å, none at 3.31 Å and none at 3.57 Å", "energy_meV_per_magnetic_atom": -0.6}, {"order": "parallel spins", "energy_meV_per_magnetic_atom": 0}, {"order": "spins opposed in none of the Fe–Fe pairs at 2.83 Å, none at 3.31 Å and all at 3.57 Å", "energy_meV_per_magnetic_atom": 10.2}]}, "ground_state": {"method": "r²SCAN", "program": "dft", "energy_above_hull_meV_per_atom": 31}, "notes_on_the_results": {"notes": ["By their coarse meshes of k-points, the list's energies can be several meV off.", "Spins are opposed in all of the Fe–Fe pairs at 2.79 Å and in all at 3.35 Å. The spins form alternating (112) layers, 1.7 Å apart.", "This is the lowest state found from 14 collinear starts. The list's distances and energies, per Fe, are from rougher runs with fewer k-points, on the structure relaxed from parallel spins. With the two compared states relaxed and with the full k-points, this state lies 41 meV per Fe below parallel spins. The list leaves out further states, from +44 up."]}}